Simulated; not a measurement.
{"formula": "Sr2Sc2Ge2O", "space_group": "I4/mmm", "property": "plasma frequency and Fermi velocity", "method": {"name": "r²SCAN", "program": "The DFT code and BoltzTraP2 26.3.1", "known_error": "In our tests on 28 metals, its plasma frequencies missed the measured ones by 13% in the median and were mostly too high, most of all in the magnets Fe and FeSn, at 1.7 and 2.6 times the measured."}, "notes": ["BoltzTraP2 interpolated the bands from 5957 irreducible k-points. The sums over the Fermi surface are at 300 K, without spin–orbit coupling. The plasma frequency is Drude's, unscreened. All electrons are taken to have one mean free path λ, which isn't calculated. Correlations that make electrons heavier are left out."], "caution": "Some of these results are doubtful; see the notes after them.", "structure": {"cell": {"a": 4.396, "c": 16.364}, "sites": [["Sr", "4e", 0, 0, 0.1702], ["Sc", "4c", 0, 0.5, 0], ["Ge", "4e", 0, 0, 0.3827], ["O", "2a", 0, 0, 0]], "relaxed_in": "r²SCAN", "starting_structure": "a calculated one from the Alexandria database"}, "values": {"plasma_frequency_eV": 0.77, "rms_fermi_velocity_1e5_m_per_s": 3.85, "resistivity_times_mean_free_path_1e-16_ohm_m2": 398, "lowest_plasma_frequency_eV": 0.19, "highest_plasma_frequency_eV": 0.93, "resistivity_times_mean_free_path_along_best_axis_1e-16_ohm_m2": 278, "resistivity_times_mean_free_path_along_worst_axis_1e-16_ohm_m2": null}, "ground_state": {"method": "r²SCAN", "program": "dft", "energy_above_hull_meV_per_atom": 0, "magnetic_order": "none"}, "notes_on_the_results": {"notes": ["The plasma frequency is 0.93 eV in the ab plane and 0.19 along c, with a root mean square of 0.77. On their own k-mesh, these sums have 0.034 states per eV and atom at the Fermi level.", "The resistivity times λ is 278 × 10⁻¹⁶ Ω m² in the ab plane and 2900 along c, with a harmonic mean of 398. A product of over 999 isn't given as a value, since it is only rough, and the k-mesh's noise can make it far too low.", "A plasma frequency under 0.2 eV may be mostly the k-mesh's noise.", "In this method it has few carriers, whose number rests on a slight overlap of the bands, so these figures are only rough.", "The remaining notes are on the crystal's structure and ground state.", "The ground state's bands, in r²SCAN, touch or overlap only slightly, and that functional can close a real gap."]}, "run_times": {"this_property": ["r²SCAN single point with band energies, 2 runs (7 atoms, 400 k-points): 13 s (bands at 60 k-points) and 46 s (bands at 157 k-points) on 4 vCPUs (AMD EPYC).", "r²SCAN single point with band energies, 10 runs (7 atoms, 400 k-points): from 6 s (bands at 320 k-points) to 39 s (bands at 2,979 k-points) on 16 vCPUs (AMD EPYC), summing to 3.2 min.", "BoltzTraP2, band interpolation and Boltzmann transport, 5 runs (7 atoms, 5 bands): from 2 s (60 irreducible k-points) to 33 s (2,208 irreducible k-points) on 4 vCPUs (Intel Xeon), summing to 48 s.", "BoltzTraP2, band interpolation and Boltzmann transport (7 atoms, 5 bands, 5,957 irreducible k-points): 2.6 min on 32 vCPUs (Intel Xeon).", "Together these used 2.4 vCPU-hours."]}}